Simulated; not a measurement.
{"formula": "La2Ir2Zn", "space_group": "C2/c", "property": "Mössbauer parameters", "of": {"nucleus": "193Ir"}, "method": {"name": "r²SCAN", "program": "dft", "known_error": "These runs use's own PAW data, which differ from the ground state's."}, "notes": ["Spin–orbit coupling is left out, which can move the gradients at and beside Ir. In our tests it moved some heavy elements' by next to nothing, and Bi's in Bi₂Se₃ by over half.", "Where the asymmetry is near 1, the signs and Vzz's axis say little."], "structure": {"cell": {"a": 10.095, "b": 5.631, "c": 8.184, "beta": 107.34}, "sites": [["La", "8f", 0.1461, 0.1513, 0.1478], ["Ir", "8f", 0.1347, 0.3495, 0.5221], ["Zn", "4e", 0, 0.6202, 0.25]], "relaxed_in": "r²SCAN", "starting_structure": "a calculated one from the Open Quantum Materials Database"}, "values": {"sites": {"Ir": {"isomer_shift_mm_per_s": 1.66, "quadrupole_splitting_mm_per_s": -6.17, "Vzz_1e21_V_per_m2": -35.4, "asymmetry": 0.91, "Vzz_axis": "at 25° to its shortest bond (to Zn)"}}}, "ground_state": {"method": "r²SCAN", "program": "dft", "energy_above_hull_meV_per_atom": 0, "magnetic_order": "none"}, "notes_on_the_results": {"notes": ["The parameters are for atoms at rest. Velocities are for the γ ray of 73 keV. The splitting has the sign of eQVzz, for the ground level's tabulated quadrupole moment Q of +751 mb (Stone, IAEA, INDC(NDS)-0833, 2021).", "By Löwdin's projections in the DFT code, Ir's d orbitals hold 8.16 electrons, and dxy + dx²−y² − (dxz + dyz)/2 − dz² is +0.13, with z along the axis of Vzz. These counts move charge from anions to cations, so they compare only between sites with like neighbours, and to about 0.03 electron. A positive imbalance makes Vzz more positive, but uneven p orbitals, which aren't counted, often outweigh it.", "The isomer shift is against Ir metal, from the density at the nucleus by a straight line that is fitted to the measured shifts of 7 sites. So few sites make the known error itself unsure, and five of them are complex ions, which we calculated in salts of our own choice."]}, "run_times": {"this_property": ["r²SCAN single point with electric field gradients (10 atoms, 1,920 k-points): 78 s on 16 vCPUs (Intel Xeon).", "r²SCAN single point with electric field gradients on a coarser k-mesh as a check (10 atoms, 810 k-points): 2.2 min on 4 vCPUs (Intel Xeon).", "r²SCAN single point (10 atoms, 405 k-points): 21 s on 16 vCPUs (AMD EPYC).", "Together these used 35 vCPU-minutes."]}}